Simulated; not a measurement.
{"property": "core-level binding energies and their shifts (XPS)", "surface": "bare monoclinic HfO₂(001)", "species": "BCl3 (boron trichloride), after a reaction on the surface. It is split into BCl2 (bonded to the surface's Hf and O) and Cl (bonded to the surface's Hf). Within the adsorbate 1 B–Cl bond opened.", "structure_from": "r²SCAN+rVV10 in our DFT code relaxed it, after a search with a learned potential. That search was for the whole adsorbate and met this product on the way, so other products may lie lower, and the barrier to it wasn't calculated. In that functional it lies at -4.66 eV from the clean slab and the free adsorbate.", "series": ["Core levels of the products of the adsorption of chlorinating gases on bare monoclinic HfO₂(001), changing the gas", "Core levels of the products of the adsorption of BCl3 on bare HfO₂, changing its form and face", "Core levels of the products of the adsorption of BCl3 on monoclinic HfO₂(001), changing how the surface is ended"], "slab": "The slab was cut from the bulk crystal, with 4 trilayers, of which the lowest is held. Its back is bare and relaxed. Here its cell has 64 O, 32 Hf, B and 3 Cl in all, on 1.06 nm², which makes 0.95 of the added species per nm². The clean face is metastable, as a rearranged form of a slab of 96 atoms lies about 0.4 eV lower in r²SCAN+rVV10.", "definition": "A binding energy is the energy that takes one electron out of that atom's core shell, with the other electrons relaxed and the nuclei held, as in the main line of an X-ray photoelectron spectrum (XPS). It counts from the clean face's vacuum level, with the substrate's own lines held where they are on the clean face, as spectra are aligned in practice. A measured spectrum counts from the sample's Fermi level, and so lies several eV lower, so it's the distances between the lines here, the substrate's included, that compare with one. A shift is this line less the other, so that a positive one is a higher binding energy. Its initial-state part is the change in the depth of the shell's Kohn–Sham level without a hole, and its final-state part is the rest, which is negative where the hole is better screened. Satellites, multiplets and vibrations are left out.", "method": "Plane-wave PAW DFT in VASP 6.6.1, in r²SCAN, HSE06 and PBEsol, all on that one structure, with a cutoff of 450 eV, real-space projectors, Gaussian smearing of 0.05 eV, the Γ point, and the Coulomb kernel cut off across the vacuum. The PAW files are O, Hf_sv_GW, B and Cl_GW. Each energy is the difference of two self-consistent total energies, with and without the hole (ΔSCF). The hole is spherical and has no spin, and the rest of the core is frozen. The runs have no spin. The electron leaves the slab. Our own classical correction turns the thin slab, with a hole in every cell, into a thick solid with one hole. It treats the hole as a charge in a layered dielectric (after Komsa and Pasquarello, Phys. Rev. Lett. 110, 095505, 2013), whose permittivity is the slab's own answer to a field in r²SCAN. With a hole the bands' fillings are held, with few or no empty bands, so VASP's warnings of too few bands and of their order are expected. The energy is minimised until a step gains under 3 meV, or for at most 16 steps (twice, if those still gain over 30), in PBEsol from the ground state's orbitals, and then in each other functional from the last one's. That aims at the state which grows out of the ground state, though where the hole pulls an empty level down, electrons can drift into it. Charges are Bader's, from critic2, and count the hole's own. They're only a rough guide to a shift, since a hole makes its atom's basin swell, and the border between two atoms of one element moves easily. So a species' gain of Bader electrons overstates what the hole draws from the slab, most of all where its atom is bonded to the surface. A bond here is a distance within about 0.4 Å of the sum of two covalent radii.", "scale": "The calculation gives only differences, so each functional is made to match one measured line of each element, which no shift depends on: B 1s at 199.98 eV in BCl3 gas (as given by Beach, 1985); Cl 2p3/2 at 207.39 eV in HCl gas (as given by Beach, 1985); Hf 4f7/2 at 14.2 eV from the Fermi level in hafnium (as given by the X-Ray Data Booklet), with HSE06 made to match r²SCAN on HfCl4 gas instead; O 1s at 539.9 eV in H2O gas (as given by Ozaki et al., 2016). ", "known_errors": "Our lab check was on OH, water and small molecules on oxides, half of them on TiO₂. r²SCAN missed 14 measured shifts between two lines of one element in one sample by 0.30 eV on average, or 11% of their mean size (HSE06 by 0.31 eV and PBEsol by 0.29 eV), and by 1.1 at most, and had the right sign in 14 of the 14 of 0.2 eV or more. It missed 4 distances between lines of unlike elements by 0.34 eV on average, or 0.16% (HSE06 by 0.26 eV and PBEsol by 0.53 eV), and by 0.5 at most. That met our own marks. It had no case like this one, with such a species on this sort of substrate, so these values' errors may be larger. A transition metal's own line in a compound is less sure: r²SCAN missed 6 measured shifts of Ti, Cr, Fe and Co between gases by 0.45 eV on average, or 18% (HSE06 by 0.30 eV). The scale of Hf is set in a metallic crystal, and carries over to other materials less well. On such scales r²SCAN's binding energies of gases were off from measurements by -0.1 to +0.1 eV for Sn, -1.2 to -0.3 eV for Ti, -1.1 to -0.3 eV for Cr, +0.3 to +0.4 eV for Fe and +0.2 to +0.9 eV for Co (at most 0.3%), and no other element was tested. A distance between such a line and another element's has that error too, and shifts between like compounds should be surer. On the molecules by which we chose the PAW files, r²SCAN's shifts differed on average from those of all-electron PySCF, whose whole core relaxes, by 0.10 eV for B (3%; 5 molecules; 0.12 eV in the final-state part alone), 0.09 eV for Cl (3%; 7 molecules; 0.03 eV in the final-state part alone), 0.04 eV for Hf (2%; 3 molecules; 0.25 eV in the final-state part alone) and 0.03 eV for O (2%; 8 molecules; 0.05 eV in the final-state part alone). In tests on a few insulators and semiconductors, a line moved by 0.03 eV on average and 0.16 at most with the holes twice as far apart, at the same coverage (21 holes, in PBEsol); by 0.03 eV on average and 0.10 at most with a thicker slab (9 holes, in PBEsol); by 0.01 eV on average and 0.08 at most with a finer k-mesh (15 holes, in PBEsol); by 0.03 eV on average and 0.13 at most with a cutoff of 600 eV and exact projectors (9 holes, in r²SCAN). Between our thin slabs of one compound, the distance of the substrate's own lines from each other varies by up to about 0.4 eV (0.7 in SrTiO₃). No shift of a surface species from a free molecule was checked against measurements, and such a one also has the error of the face's vacuum level. The lines are for this coverage, and include the field of the species in the other cells. In three PBEsol tests outside metals, a quarter of the coverage moved a line by 0.14 to 0.37 eV, or 14 to 27% of the species' change to the vacuum level. A line also depends on its structure: bonds 0.02 Å shorter moved one molecule's Hf 4f by 0.22 eV.", "substrate": {"about": "Its own lines are of a hole on one atom near the clean slab's middle, which is only 5 Å under its outermost atoms, moved by their initial-state shifts to the mean of that element's atoms there.", "binding_energy_eV": {"Hf 4f7/2": {"r²SCAN": 22.11, "HSE06": 22.1, "PBEsol": 21.76}, "O 1s": {"r²SCAN": 536.05, "HSE06": 536.04, "PBEsol": 536.18}}, "standard_deviation_of_those_atoms'_levels_in_r²SCAN_eV": {"Hf": 0.02, "O": 0.19}, "electronic_permittivity_in_the_slab's_middle_in_r²SCAN": 4.2, "change_of_the_vacuum_level_from_the_clean_face's_in_r²SCAN_eV": 0.23}, "lines": [{"line": "B 1s", "atom": "B1", "which_is": "B in BCl2, bonded to 2 Cl, and to 2 O of the surface", "atoms_like_it_with_itself": 1, "bond_lengths_ang": {"Cl": [1.91, 2.05], "surface O": [1.4, 1.41]}, "height_over_the_clean_face's_outermost_heavy_atom_ang": 0.4, "binding_energy_eV": {"r²SCAN": 198.41, "HSE06": 198.4, "PBEsol": 198.4}, "shifts": [{"from": "free BCl3's B bonded to 3 Cl", "eV": {"r²SCAN": -1.57, "HSE06": -1.58, "PBEsol": -1.58}, "initial-state_part_in_r²SCAN_eV": -0.37, "final-state_part_in_r²SCAN_eV": -1.2}], "in_r²SCAN": {"bader_charge_without_and_with_the_hole_e": [2.23, 1.5], "species'_gain_of_bader_electrons_with_the_hole": 0.83, "correction_for_the_hole's_images_already_included_eV": 3.07}}, {"line": "Cl 2p3/2", "atom": "Cl2", "which_is": "Cl, bonded to 2 Hf of the surface", "atoms_like_it_with_itself": 1, "bond_lengths_ang": {"surface Hf": [2.57, 2.59]}, "height_over_the_clean_face's_outermost_heavy_atom_ang": 0.9, "binding_energy_eV": {"r²SCAN": 204.18, "HSE06": 204.21, "PBEsol": 204.23}, "shifts": [{"from": "free BCl3's Cl bonded to B", "eV": {"r²SCAN": -2.69, "HSE06": -2.68, "PBEsol": -2.63}, "initial-state_part_in_r²SCAN_eV": -1.01, "final-state_part_in_r²SCAN_eV": -1.68}], "in_r²SCAN": {"bader_charge_without_and_with_the_hole_e": [-0.67, 0.05], "species'_gain_of_bader_electrons_with_the_hole": 0.24, "correction_for_the_hole's_images_already_included_eV": 3.09}}, {"line": "Cl 2p3/2", "atom": "Cl3", "which_is": "Cl in BCl2, bonded to B, and to 2 Hf of the surface", "atoms_like_it_with_itself": 1, "bond_lengths_ang": {"B": [2.05], "surface Hf": [2.67, 3.08]}, "height_over_the_clean_face's_outermost_heavy_atom_ang": 1.3, "binding_energy_eV": {"r²SCAN": 205.05, "HSE06": 205.08, "PBEsol": 205.09}, "shifts": [{"from": "free BCl3's Cl bonded to B", "eV": {"r²SCAN": -1.83, "HSE06": -1.81, "PBEsol": -1.78}, "initial-state_part_in_r²SCAN_eV": -0.03, "final-state_part_in_r²SCAN_eV": -1.8}], "in_r²SCAN": {"bader_charge_without_and_with_the_hole_e": [-0.66, 0.04], "species'_gain_of_bader_electrons_with_the_hole": 0.25, "correction_for_the_hole's_images_already_included_eV": 3.14}}, {"line": "Cl 2p3/2", "atom": "Cl4", "which_is": "Cl in BCl2, bonded to B, and to Hf of the surface", "atoms_like_it_with_itself": 1, "bond_lengths_ang": {"B": [1.91], "surface Hf": [2.77]}, "height_over_the_clean_face's_outermost_heavy_atom_ang": 1.6, "binding_energy_eV": {"r²SCAN": 205.2, "HSE06": 205.23, "PBEsol": 205.2}, "shifts": [{"from": "free BCl3's Cl bonded to B", "eV": {"r²SCAN": -1.68, "HSE06": -1.66, "PBEsol": -1.66}, "initial-state_part_in_r²SCAN_eV": -0.1, "final-state_part_in_r²SCAN_eV": -1.58}], "in_r²SCAN": {"bader_charge_without_and_with_the_hole_e": [-0.69, 0.04], "species'_gain_of_bader_electrons_with_the_hole": 0.23, "correction_for_the_hole's_images_already_included_eV": 3.19}}, {"line": "Hf 4f7/2", "atom": "Hf5", "which_is": "surface Hf bonded to 6 O, and to Cl of the species", "atoms_like_it_with_itself": 2, "bond_lengths_ang": {"O": [1.95, 2.01, 2.13, 2.18, 2.18, 2.24], "species Cl": [3.08]}, "height_over_the_clean_face's_outermost_heavy_atom_ang": -1.2, "binding_energy_eV": {"r²SCAN": 22.21, "HSE06": 22.19, "PBEsol": 21.85}, "shifts": [{"from": "the substrate's own line", "eV": {"r²SCAN": 0.09, "HSE06": 0.09, "PBEsol": 0.09}, "initial-state_part_in_r²SCAN_eV": -0.06, "final-state_part_in_r²SCAN_eV": 0.15}], "in_r²SCAN": {"bader_charge_without_and_with_the_hole_e": [2.63, 2.77], "range_of_the_like_atoms'_initial-state_shifts_from_this_one_eV": [0.0, 0.13], "correction_for_the_hole's_images_already_included_eV": 2.88}}, {"line": "O 1s", "atom": "O6", "which_is": "surface O bonded to 2 Hf, and to B of the species", "atoms_like_it_with_itself": 2, "bond_lengths_ang": {"Hf": [2.17, 2.22], "species B": [1.4]}, "height_over_the_clean_face's_outermost_heavy_atom_ang": -0.1, "binding_energy_eV": {"r²SCAN": 536.73, "HSE06": 536.74, "PBEsol": 536.82}, "shifts": [{"from": "the substrate's own line", "eV": {"r²SCAN": 0.68, "HSE06": 0.7, "PBEsol": 0.64}, "initial-state_part_in_r²SCAN_eV": 0.05, "final-state_part_in_r²SCAN_eV": 0.63}], "in_r²SCAN": {"bader_charge_without_and_with_the_hole_e": [-1.49, -0.89], "range_of_the_like_atoms'_initial-state_shifts_from_this_one_eV": [0.0, 0.11], "correction_for_the_hole's_images_already_included_eV": 3.0}}, {"line": "Hf 4f7/2", "atom": "Hf7", "which_is": "surface Hf bonded to 5 O, and to Cl of the species", "atoms_like_it_with_itself": 1, "bond_lengths_ang": {"O": [1.98, 2.02, 2.04, 2.06, 2.53], "species Cl": [2.57]}, "height_over_the_clean_face's_outermost_heavy_atom_ang": -0.8, "binding_energy_eV": {"r²SCAN": 21.99, "HSE06": 21.98, "PBEsol": 21.65}, "shifts": [{"from": "the substrate's own line", "eV": {"r²SCAN": -0.12, "HSE06": -0.12, "PBEsol": -0.1}, "initial-state_part_in_r²SCAN_eV": -0.28, "final-state_part_in_r²SCAN_eV": 0.16}], "in_r²SCAN": {"bader_charge_without_and_with_the_hole_e": [2.58, 2.71], "correction_for_the_hole's_images_already_included_eV": 2.9}}, {"line": "Hf 4f7/2", "atom": "Hf8", "which_is": "surface Hf bonded to 5 O, and to Cl of the species", "atoms_like_it_with_itself": 2, "bond_lengths_ang": {"O": [1.93, 1.95, 2.08, 2.2, 2.33], "species Cl": [2.77]}, "height_over_the_clean_face's_outermost_heavy_atom_ang": -0.8, "binding_energy_eV": {"r²SCAN": 22.4, "HSE06": 22.41, "PBEsol": 22.04}, "shifts": [{"from": "the substrate's own line", "eV": {"r²SCAN": 0.28, "HSE06": 0.3, "PBEsol": 0.28}, "initial-state_part_in_r²SCAN_eV": 0.13, "final-state_part_in_r²SCAN_eV": 0.15}], "in_r²SCAN": {"bader_charge_without_and_with_the_hole_e": [2.56, 2.69], "range_of_the_like_atoms'_initial-state_shifts_from_this_one_eV": [0.0, 0.11], "correction_for_the_hole's_images_already_included_eV": 2.91}}], "agreement_of_the_functionals": {"shifts_whose_sign_they_agree_on": 7, "shifts_whose_sign_they_disagree_on": 0, "other_shifts_within_0.1_eV_of_zero_in_one_or_more": 1, "their_mean_span": "0.03 eV, or 3% of the shifts' mean size"}, "clean_face's_top_atoms'_binding_energies_in_r²SCAN_eV": ["O bonded to 2 Hf, 0.3 Å deep: 535.15", "Hf bonded to 5 O, 0.9 Å deep: 22.14", "Hf bonded to 6 O, 1.1 Å deep: 21.97", "O bonded to 3 Hf, 1.7 Å deep: 536.33", "O bonded to 4 Hf, 2.0 Å deep: 536.36", "O bonded to 4 Hf, 2.6 Å deep: 536.13"], "structure": {"about": "In Å, with z along the outward normal. The atoms with lines are numbered, and the rest of the species and the slab's nearest atoms follow.", "cell_ang": [[10.179, 0.0, 0.0], [0.0, 10.368, 0.0], [0.0, 0.0, 22.0]], "atoms": ["B1 0.00 0.00 0.00", "Cl2 1.63 3.61 0.52", "Cl3 1.48 -1.12 0.87", "Cl4 -1.33 0.70 1.18", "Hf5 0.39 -2.63 -1.58", "O6 0.81 1.01 -0.52", "Hf7 2.65 5.21 -1.22", "Hf8 -2.63 0.33 -1.24", "O -0.70 -0.91 -0.82", "O -3.90 1.50 -0.38", "O -1.37 1.60 -2.01", "O 1.39 -3.85 -0.44", "O -1.30 -3.63 -1.97", "O 3.78 6.66 -2.05", "O 4.37 4.25 -0.71", "O 1.75 3.86 -2.49", "O -3.28 -1.30 -2.35", "O 1.89 -1.40 -2.46", "Hf 2.61 0.04 -1.26", "O 1.37 -3.94 -3.02", "O -3.68 1.20 -2.97", "Hf 0.10 2.90 -1.45", "O -0.49 -1.70 -3.42", "O 1.45 1.13 -2.98", "O -1.19 4.15 -0.69", "O 4.21 -1.04 -0.76", "O 3.67 1.57 -1.92", "Hf -2.17 2.34 -3.86", "O -5.69 3.51 -3.44", "Hf -4.91 2.76 -1.57", "Hf -2.13 -2.83 -3.84", "Hf 2.94 -2.88 -3.88"]}, "run_times": ["the ground state of a slab in VASP, in PBEsol and then r²SCAN and then HSE06, with its answer to a field (100 atoms): 2,461 s on 16 vCPUs (AMD EPYC).", "a core hole of a slab in VASP, in PBEsol and then r²SCAN and then HSE06, 8 runs (100 atoms): 1,122 to 2,442 s each on 16 vCPUs (AMD EPYC)."]}